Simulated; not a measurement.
{"formula": "CaAg10In2", "space_group": "Fmmm", "property": "optical response and colour of a metal", "method": {"name": "r²SCAN", "program": "dft", "known_error": "In our tests on 21 metals, its reflectance near 633 nm missed the measured one by 4 percentage points in the median, but by 19 to 28 in copper, TiN and AuAl₂, and in an earlier test by 38 in VN."}, "notes": ["The spectrum is that of independent particles, without local fields or spin–orbit coupling. The free electrons' damping isn't calculated, but taken as 0.1 eV. The transitions between bands are smeared by 0.1 eV, and their lifetimes, which would smooth peaks and dips, are left out.", "A reflectance is a flat surface's at normal incidence, and the colour is that of its mirror reflection in daylight. They and ε are means over polarisations. The film is free-standing and has that mean ε, and the sunlight is AM1.5G. The sphere is far smaller than the wavelength, and a value for a range is a mean over photon energy.", "r²SCAN puts the filled d bands of Ag too high, so any transitions from them begin too low, in a true metal by some tenths of an eV.", "The lowest plasmon is taken as the first energy at which ε₁ rises through zero with an ε₂ under 2, or under 5 if that zero is sharp. The strongest peak of energy loss can lie far higher."], "structure": {"cell": {"a": 5.602, "b": 13.312, "c": 13.798}, "sites": [["Ca", "4a", 0, 0, 0], ["Ag", "8e", 0.25, 0.25, 0], ["Ag", "16m", 0, 0.1085, 0.3944], ["Ag", "16m", 0, 0.1804, 0.1719], ["In", "8d", 0.25, 0, 0.25]], "relaxed_in": "r²SCAN", "starting_structure": "a calculated one from the Alexandria database"}, "values": {"unscreened_plasma_energy_of_free_electrons_eV": 5.55, "least_unscreened_plasma_energy_over_polarisations_eV": 5.26, "polarisation_of_plasmon_and_onset": "none, as they are those of the mean ε", "lowest_plasmon_eV": 7.36, "interband_onset_eV": null, "reflectance_percent": {"450 nm": 75, "550 nm": 81, "633 nm": 83, "650 nm": 83}, "permittivity_at_633_nm": {"ε1": -19, "ε2": 9.8}, "interband_ε2": {"0.5 eV": 135, "0.75 eV": 78, "1 eV": 46, "1.25 eV": 25, "1.5 eV": 18, "2 eV": 8.8, "3 eV": 3.4, "5 eV": 3.8}, "plasmonic_quality_−ε1/ε2_at_633_nm": 2.0, "colour_CIELAB": {"L*": 92, "a*": -1, "b*": 4, "C*": 4}, "sunlight_absorbed_by_an_opaque_piece_percent": 19, "daylight_through_a_10_nm_film_percent": 36, "width_of_hyperbolic_range_eV": 0.0, "absorption_of_a_small_sphere_in_water_um2_per_um3": {"400 to 700 nm": 23, "700 to 1350 nm": 2.3}, "mean_interband_ε2_from_800_to_2500_nm": 54}, "ground_state": {"method": "r²SCAN", "program": "dft", "energy_above_hull_meV_per_atom": 73, "magnetic_order": "none"}, "notes_on_the_results": {"notes": ["The free electrons' plasma energy is 5.55 eV (5.6 along a, 5.8 along b and 5.3 along c). With the transitions between bands, the lowest plasmon lies at 7.36 eV, where the mean ε₁ rises through zero and ε₂, with the free electrons' part, is 1.7. By axis, the lowest plasmons are: 7.29 eV along a, 7.58 eV along b and 7.34 eV along c.", "Up to 8 eV, the mean ε₂ of the transitions between bands has a local peak of 4.7 at 4.3 eV. It is already over 1 at 0.3 eV, the lowest energy that is looked at, so no onset is given. A clear window, in which it stays under 1 just above the plasmon, is looked for only where the plasmon lies under 5 eV.", "At 633 nm, depending on the polarisation, it reflects 86% along a, 85% along b and 77% along c, a contrast of 9 points.", "Between 0.5 and 5 eV, a small sphere of it in water absorbs with its most prominent peak at 3.44 eV, where its cross-section for each volume is 120 μm² per μm³ and ε is −2.9 + 2.3i for the polarisation that absorbs most. The sphere's plasmon needs ε₁ near −3.5 and a small ε₂.", "From 7.29 eV to 7.57 eV, ε₁ is negative for one polarisation and positive for another. But to count as hyperbolic it has to be larger in size than ε₂ in both, and no such range is 0.05 eV wide. Within that stretch it comes nearest at 7.37 eV, where ε is 0.07 + 1.5i along a, −0.09 + 1.9i along b and 0.04 + 1.6i along c."]}, "run_times": {"this_property": ["r²SCAN single point with independent-particle optics (13 atoms, 256 k-points, 128-point k-mesh for the optics, 195 bands, k·p interpolation between the k-points): 3.9 min on 4 vCPUs (Intel Xeon)."]}}